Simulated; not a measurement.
{"material": "amorphous Hf₂Si₂O₅N₂", "defect": "interstitial O", "method": "These results are calculated by density functional theory, in the hybrid HSE06 unless a key names another functional. The film is modelled by 6 periodic cells, with no surface, which were chosen from 12 for a low energy, a wide gap and few dangling bonds. First the learned potential PET-MAD-S 1.6 quenched them from the melt at about 70 K/ps, with springs to keep hot anions from pairing. r²SCAN then aged each by keeping whichever of over 100 local disturbances lowered it, and r²SCAN+rVV10 relaxed it to zero stress. Plain r²SCAN then relaxed its atoms once more. Each site is a random hollow of a cell. The film only relaxes about the defect, and isn't melted or annealed with it. The search can move the defect by a bond or more, and to another place at each charge. Our plane-wave PAW DFT code relaxed each charge at fixed volume and spin, first in r²SCAN (500 eV) from distorted starts and from the neighbouring charges' structures, and then in HSE06 (450 eV) from the best of those, at Γ. Spin–orbit coupling and zero-point motion are left out. Charged cells have Kumagai and Oba's correction, and vertical levels that of Gake et al., both in our own code, with the film's dielectric constants from perturbation theory in r²SCAN, at Γ in one to three of its cells.", "known_error": "In our tests, mostly on vacancies, H and main-group guests in oxides and nitrides, a site's thermodynamic level in HSE06 moved by 0.05 eV in VASP at the same structures (root mean square), by 0.2 in a cell four times as large, and by 0.2 with 60% more starts, which moved a mean of six sites by 0.1. Most hardly moved, and a few by 1 eV or more. Those starts moved HSE06's vertical levels by 0.4 eV, and formation energies in both HSE06 and r²SCAN by 0.2, apart from two sites in Si₃N₄. Where we compared them, HSE06's gaps of such cells lay from about 1.5 eV under measured ones (SiO₂ and AlN) to about 1 over (Nb₂O₅), so whether a level near an edge is in a real film's gap isn't settled.", "check_against_measurements": "We found no measured level of an identified defect in an amorphous nitride. In HSE06, eleven vertical levels in amorphous oxides were 0.9 eV from measured absorption, photoemission and detrapping energies (root mean square), which misses our bar of 0.6, though an absorption also has the attraction that these leave out. The error in a change was 1.2 eV, against 2.1 for predicting none. HSE06's thermodynamic levels in two silicate glasses failed against redox potentials in melts: under 80% of pairs were in order, and changes were worse than predicting none. A melt compensates each charge and these cells don't, and the errors follow the defect's charge, by about 1 eV for each unit.", "definitions": "A level is the Fermi level at which two relaxed charges are equal in energy, whatever barrier lies between them. A vertical level keeps the atoms of its first charge, and has no attraction between electron and hole. Each method's edges are its own highest filled and lowest empty levels of the same cell with nothing added. They can be tail states, and they and the film's own traps can lie on the miscoordinated atoms that a fast quench leaves. U is the level at which a charge gains an electron less that at which it loses one. It is given only at sites where every carrier is on or beside the defect, so its mean needn't be the difference of the mean levels. A carrier counts as spread if under about half of it lies in a sphere of 15 atoms' volume. So small a cell can't hold a shallow, hydrogen-like state. A state with no unpaired electron is spin-restricted. Each method has its own state of each charge, which is the lowest that it found, except that one with a spread carrier has to be 0.7 eV lower to count, and one with a carrier trapped elsewhere 0.5 eV. Charges that weren't tried can be lower, as the film itself can trap further carriers. A bond is any contact within 0.45 Å of the covalent radii's sum that no third atom bridges at over 80°. Formation energies have the Fermi level at the method's own valence edge, and exchange atoms with O₂ molecules. They leave out what the glass itself gained, where undoing the defect shows a gain. An atom's spin or share is that in its Voronoi cell.", "charges_tried": ["+1", "0", "−1", "−2"], "site": "5 of 6", "place_angstrom": [5.09, 4.53, 4.11], "the_host_cells_atoms_by_number_of_bonds_in_r2scan": {"Hf": {"4": 2, "5": 2, "6": 10, "7": 6}, "N": {"3": 11, "4": 8, "5": 1}, "O": {"2": 23, "3": 24, "4": 3}, "Si": {"4": 20}}, "structure_before_relaxing_made_from_the_r2scan_host": {"lattice_angstrom": [[10.618, -0.481, -0.106], [-0.513, 11.614, -0.284], [-0.089, -0.256, 11.61]], "positions_angstrom": {"Hf1": [6.09, 10.87, 4.7], "Hf2": [5.88, 0.7, 11.68], "Hf3": [9.76, 3.67, 6.21], "Hf4": [1.76, 4.45, 9.17], "Hf5": [2.47, 8.96, 8.69], "Hf6": [9.91, 1.91, 2.24], "Hf7": [1.46, 0.13, 4.27], "Hf8": [2.86, 9.08, 4.97], "Hf9": [1.27, 7.53, 0.09], "Hf10": [4.61, 1.4, 3.72], "Hf11": [6.99, 8.47, 8.68], "Hf12": [1.08, 6.0, 3.4], "Hf13": [9.9, 6.25, 8.95], "Hf14": [1.81, 0.58, 9.73], "Hf15": [5.32, -0.4, 8.41], "Hf16": [8.43, -0.03, 9.3], "Hf17": [5.89, 6.72, 4.88], "Hf18": [1.42, 6.44, 6.51], "Hf19": [10.07, 9.62, 10.82], "Hf20": [10.38, 9.17, 7.0], "N21": [6.14, 7.63, 6.65], "N22": [10.36, 0.13, 10.39], "N23": [6.43, 0.44, 9.86], "N24": [4.68, 5.22, 5.79], "N25": [2.71, 1.22, 2.49], "N26": [1.7, 9.86, 3.48], "N27": [3.56, 3.17, 3.98], "N28": [1.33, 4.07, 2.5], "N29": [8.08, 9.82, 10.1], "N30": [0.23, 5.09, 7.69], "N31": [3.77, 3.9, 9.77], "N32": [4.62, 10.05, 6.0], "N33": [8.84, 2.13, 9.4], "N34": [4.44, 7.88, 3.98], "N35": [3.41, 7.6, 6.94], "N36": [6.13, 10.68, 0.53], "N37": [3.26, 1.52, 11.28], "N38": [-0.24, 3.24, 0.46], "N39": [10.15, 5.33, 4.83], "N40": [0.63, 1.97, 3.83], "O41": [10.26, 7.29, 3.1], "O42": [2.8, 5.41, 7.72], "O43": [8.35, 2.83, 2.98], "O44": [2.47, 7.1, 2.05], "O45": [5.02, 6.34, 1.87], "O46": [7.47, 2.22, 0.49], "O47": [5.77, 5.27, 11.04], "O48": [8.82, 7.84, 8.15], "O49": [6.4, 3.51, 9.19], "O50": [4.63, 1.17, 7.47], "O51": [4.69, 9.06, 8.51], "O52": [9.15, 0.14, 1.98], "O53": [9.87, 9.94, 2.9], "O54": [4.3, 8.8, 1.39], "O55": [5.83, 2.0, 2.27], "O56": [2.04, 4.97, 5.07], "O57": [7.78, 6.66, 4.2], "O58": [4.47, 3.91, 0.88], "O59": [8.12, 3.71, 7.21], "O60": [2.02, 1.0, 7.81], "O61": [5.23, 5.86, 8.55], "O62": [1.74, 7.43, 4.76], "O63": [2.45, 8.1, 10.43], "O64": [8.56, 4.93, 9.47], "O65": [5.99, 1.1, 5.02], "O66": [6.79, 4.5, 1.77], "O67": [2.13, 4.4, -0.09], "O68": [7.2, 9.95, 3.24], "O69": [10.13, 1.73, 6.39], "O70": [0.36, 5.96, 1.21], "O71": [8.37, 9.26, 0.91], "O72": [1.72, 9.71, 6.63], "O73": [3.01, 10.9, 9.09], "O74": [3.08, 0.7, 5.34], "O75": [7.27, -1.31, 8.09], "O76": [9.26, 10.97, 7.5], "O77": [0.87, 5.91, 10.16], "O78": [10.39, 10.8, 5.43], "O79": [0.55, 10.12, 9.12], "O80": [3.05, 3.07, 6.58], "O81": [-0.44, 8.03, 10.62], "O82": [4.67, 10.92, 3.02], "O83": [0.99, 2.65, 9.65], "O84": [9.69, 7.99, 5.55], "O85": [0.76, 7.8, 7.92], "O86": [1.76, -0.21, 0.22], "O87": [0.51, 9.14, 1.12], "O88": [6.41, 8.04, 10.59], "O89": [8.33, -0.1, 5.69], "O90": [3.76, 11.34, 0.65], "Si91": [7.13, 2.93, 1.91], "Si92": [9.35, 6.81, 4.5], "Si93": [3.2, 1.47, 6.83], "Si94": [5.55, 5.13, 0.95], "Si95": [10.17, 1.83, 10.39], "Si96": [4.04, 7.54, 2.38], "Si97": [8.38, 10.25, 2.23], "Si98": [0.35, 9.21, 2.73], "Si99": [4.81, 8.63, 6.88], "Si100": [9.75, 0.18, 6.35], "Si101": [8.0, 3.52, 8.86], "Si102": [7.07, 9.29, 11.37], "Si103": [0.84, 4.42, 0.93], "Si104": [4.27, 6.06, 7.24], "Si105": [4.78, 10.32, 1.49], "Si106": [3.4, 3.22, 11.27], "Si107": [2.08, 2.71, 3.21], "Si108": [3.43, 4.12, 5.36], "Si109": [5.3, 4.61, 9.61], "Si110": [2.92, 0.67, 0.92], "O111": [5.09, 4.53, 4.11]}}, "gap_in_hse06_ev": 4.62, "gap_in_r2scan_ev": 3.65, "levels": [{"charges": "+1/0", "above_valence_edge_in_hse06_ev": 0.78, "below_conduction_edge_in_hse06_ev": 3.84, "above_valence_edge_in_r2scan_ev": 0.17}, {"charges": "0/−1", "above_valence_edge_in_hse06_ev": 1.42, "below_conduction_edge_in_hse06_ev": 3.2, "above_valence_edge_in_r2scan_ev": 0.49, "notes_on_hse06": ["Here a carrier lies mainly on the film's atoms beyond the defect's first neighbours at charge −1, in a trap that the film has anyway or that the defect made, or the defect has moved."]}, {"charges": "−1/−2", "above_valence_edge_in_hse06_ev": 1.16, "below_conduction_edge_in_hse06_ev": 3.46, "above_valence_edge_in_r2scan_ev": 0.61, "notes_on_hse06": ["Here a carrier lies mainly on the film's atoms beyond the defect's first neighbours at charge −1, in a trap that the film has anyway or that the defect made, or the defect has moved."]}, {"charges": "0/−2", "above_valence_edge_in_hse06_ev": 1.29, "below_conduction_edge_in_hse06_ev": 3.33, "above_valence_edge_in_r2scan_ev": 0.55}], "vertical_levels": [{"from_charge": "+1", "to_charge": "0", "above_valence_edge_in_hse06_ev": 2.17, "below_conduction_edge_in_hse06_ev": 2.44}], "states_in_hse06": [{"charge": "+1", "unpaired_electrons": 1, "carriers": "on or beside the defect", "lowest_of_the_charges_tried_at_fermi_levels": "below 0.78 eV", "formation_energy_in_hse06_ev": -1.23, "formation_energy_in_r2scan_ev": -0.72, "correction_included_in_hse06_ev": 0.21, "bonds_of_the_added_O": "N at 1.30, Hf at 2.06 Å", "new_bonds_between_anions": ["N24–O111 at 1.30 Å"], "atoms_with_most_spin": [{"atom": "N24", "spin": 0.58, "from_the_added_atom_angstrom": 1.3, "bonds": "O at 1.30, Si at 1.82, Si at 1.85 Å"}, {"atom": "O111", "spin": 0.33}], "other_minima": [{"uncorrected_energy_over_this_in_hse06_ev": 0.06, "unpaired_electrons": 1, "carriers": "some trapped elsewhere in the film"}], "unpaired_electrons_tried_in_either_method": [1, 3], "starts": {"HSE06": 2, "r²SCAN": 24}, "largest_force_ev_per_angstrom": 0.024, "relaxed_positions_of_atoms_that_moved_over_0.15_angstrom": {"Hf17": [6.05, 6.96, 4.64], "N21": [5.9, 7.38, 6.64], "N24": [4.52, 5.0, 5.89], "N27": [3.4, 3.1, 4.07], "O56": [1.89, 4.91, 5.15], "O57": [7.89, 6.99, 4.04], "O60": [1.93, 0.8, 7.82], "O80": [2.82, 2.94, 6.72], "O89": [8.29, 0.03, 5.77], "Si93": [3.1, 1.32, 6.86], "Si104": [4.38, 6.21, 7.28], "Si108": [3.12, 3.92, 5.47], "O111": [5.49, 5.01, 5.03]}}, {"charge": "0", "unpaired_electrons": 0, "carriers": "on or beside the defect", "lowest_of_the_charges_tried_at_fermi_levels": "above 0.78 eV and below 1.29 eV", "formation_energy_in_hse06_ev": -0.45, "formation_energy_in_r2scan_ev": -0.55, "bonds_of_the_added_O": "N at 1.44, Hf at 1.97 Å", "O_atoms_that_moved_over_1.2_angstrom_and_may_have_moved_the_defect": 1, "new_bonds_between_anions": ["N24–O111 at 1.44 Å"], "other_minima": [{"uncorrected_energy_over_this_in_hse06_ev": -0.06, "unpaired_electrons": 0, "carriers": "some trapped elsewhere in the film"}], "unpaired_electrons_tried_in_either_method": [0, 2], "starts": {"HSE06": 3, "r²SCAN": 25}, "largest_force_ev_per_angstrom": 0.016, "relaxed_positions_of_atoms_that_moved_over_0.15_angstrom": {"Hf17": [5.96, 6.77, 4.71], "N21": [5.92, 7.39, 6.7], "N24": [4.52, 5.12, 5.84], "N27": [3.43, 3.14, 4.06], "O56": [1.84, 4.89, 5.15], "O57": [7.81, 6.98, 4.09], "O80": [2.87, 2.99, 6.68], "Si104": [4.43, 6.18, 7.25], "Si108": [3.2, 4.03, 5.45], "O111": [5.73, 4.86, 5.11]}}, {"charge": "−1", "unpaired_electrons": 1, "carriers": "some trapped elsewhere in the film", "formation_energy_in_hse06_ev": 0.97, "formation_energy_in_r2scan_ev": -0.06, "correction_included_in_hse06_ev": 0.18, "bonds_of_the_added_O": "Si at 1.60, Hf at 2.10 Å", "O_atoms_that_moved_over_1.2_angstrom_and_may_have_moved_the_defect": 1, "atoms_with_most_spin": [{"atom": "N40", "spin": 0.76, "from_the_added_atom_angstrom": 5.7, "bonds": "Si at 1.77, Hf at 2.13, Hf at 2.37 Å"}, {"atom": "N25", "spin": 0.17, "from_the_added_atom_angstrom": 5.2, "bonds": "Si at 1.70, Si at 1.76, Hf at 2.32, Hf at 2.48 Å"}], "other_minima": [{"uncorrected_energy_over_this_in_hse06_ev": 0.26, "unpaired_electrons": 1}], "unpaired_electrons_tried_in_either_method": [1], "starts": {"HSE06": 3, "r²SCAN": 30}, "largest_force_ev_per_angstrom": 0.032, "relaxed_positions_of_atoms_that_moved_over_0.15_angstrom": {"Hf1": [6.11, 11.06, 4.69], "Hf2": [6.13, 0.69, 11.85], "Hf6": [9.54, 1.72, 1.75], "Hf17": [5.88, 6.35, 4.67], "N21": [5.92, 7.33, 6.66], "N24": [4.48, 5.21, 5.78], "N27": [3.4, 3.12, 4.04], "N29": [8.06, 9.77, 10.26], "N34": [4.47, 7.72, 3.91], "N37": [3.06, 1.6, 11.29], "N40": [0.53, 1.77, 3.54], "O42": [2.84, 5.56, 7.77], "O45": [5.05, 6.34, 1.71], "O46": [8.01, 1.45, 0.57], "O52": [9.73, -0.36, 1.46], "O53": [9.82, 9.76, 3.07], "O55": [5.96, 2.22, 2.34], "O56": [1.81, 4.84, 5.19], "O57": [7.78, 6.97, 4.25], "O65": [5.89, 1.23, 4.99], "O66": [6.97, 4.47, 1.41], "O68": [7.37, 10.61, 3.17], "O69": [10.24, 1.77, 6.2], "O71": [8.1, 8.95, 1.14], "O86": [1.89, -0.3, 0.17], "O89": [8.2, 0.09, 5.95], "O90": [3.84, 11.55, 0.77], "Si91": [6.97, 3.52, 2.75], "Si94": [5.62, 5.11, 0.81], "Si97": [8.5, 10.16, 2.17], "Si102": [7.03, 9.16, 11.48], "Si104": [4.39, 6.19, 7.17], "Si108": [3.28, 4.08, 5.43], "O111": [6.4, 4.46, 3.91]}}, {"charge": "−2", "unpaired_electrons": 0, "lowest_of_the_charges_tried_at_fermi_levels": "above 1.29 eV", "formation_energy_in_hse06_ev": 2.13, "formation_energy_in_r2scan_ev": 0.54, "correction_included_in_hse06_ev": 0.31, "bonds_of_the_added_O": "Si at 1.60, Hf at 2.10 Å", "O_atoms_that_moved_over_1.2_angstrom_and_may_have_moved_the_defect": 1, "other_minima": [{"uncorrected_energy_over_this_in_hse06_ev": 0.2, "unpaired_electrons": 0}], "unpaired_electrons_tried_in_either_method": [0], "starts": {"HSE06": 3, "r²SCAN": 14}, "largest_force_ev_per_angstrom": 0.018, "relaxed_positions_of_atoms_that_moved_over_0.15_angstrom": {"Hf1": [6.1, 11.06, 4.66], "Hf2": [6.21, 0.68, 11.9], "Hf6": [9.63, 1.72, 1.87], "Hf10": [4.59, 1.55, 3.63], "Hf16": [8.43, -0.05, 9.45], "Hf17": [5.87, 6.36, 4.67], "Hf19": [10.06, 9.74, 10.97], "N21": [5.91, 7.34, 6.66], "N24": [4.46, 5.21, 5.78], "N27": [3.36, 3.13, 4.05], "N29": [8.07, 9.76, 10.25], "N32": [4.73, 10.0, 5.9], "N34": [4.47, 7.72, 3.91], "N37": [3.07, 1.6, 11.26], "N40": [0.49, 1.78, 3.53], "O42": [2.83, 5.57, 7.78], "O43": [8.46, 2.92, 2.97], "O45": [5.05, 6.34, 1.7], "O46": [8.08, 1.4, 0.65], "O52": [9.78, -0.41, 1.43], "O53": [9.8, 9.75, 3.08], "O55": [5.98, 2.24, 2.32], "O56": [1.79, 4.84, 5.21], "O57": [7.78, 6.97, 4.26], "O66": [6.98, 4.49, 1.4], "O68": [7.38, 10.63, 3.13], "O71": [8.13, 8.92, 1.13], "O86": [1.9, -0.28, 0.18], "O89": [8.22, 0.04, 5.92], "O90": [3.88, 11.49, 0.65], "Si91": [6.98, 3.54, 2.74], "Si94": [5.62, 5.12, 0.81], "Si97": [8.51, 10.15, 2.14], "Si102": [7.05, 9.14, 11.47], "Si104": [4.38, 6.19, 7.17], "Si107": [1.94, 2.65, 3.14], "Si108": [3.25, 4.08, 5.44], "O111": [6.38, 4.47, 3.9]}}]}